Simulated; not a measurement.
{"step": "TaI5* + AlH3* → AlH3I* + TaI4*", "face": "Al₃Ta(110)", "about": "Part of a network of reactions for the thermal atomic layer deposition of Al3Ta on itself. The slab was cut from the crystal at rev-vdW-DF2's lattice (a = 3.846, c = 8.550 Å), and is 8.1 Å thick, with its lowest 57% of atoms held and Al outermost. In rev-vdW-DF2 it had the lowest surface energy of 23 endings of 9 low-index faces that aren't polar, each in its smallest cell, at chemical potentials midway between those of the film's equilibria with its two neighbouring solids. In rev-vdW-DF2's tests of this slab with Cl, CO and an adatom, a finer k-mesh than the energies' moved an energy of adsorption by up to 0.01 eV (0.7%), a wider cell (where the site was the same) by 0.01 eV (0.6%), and more held layers by 0.04 eV (2.3%), where the percentages are of those energies' mean size.", "method": "Plane-wave PAW DFT in our DFT code. rev-vdW-DF2 made the structures and vibrations, from starts that learned potentials proposed, and r²SCAN+rVV10, optB88-vdW and RPBE are single points on those structures. optB88-vdW is close kin to rev-vdW-DF2, so their agreement shows little, and RPBE has no dispersion, so it binds large fragments too weakly. A star marks what is adsorbed. Each fragment is alone in its cell on a clean face, where a film that grows is crowded and rough. Energies are electronic, with no zero-point energy unless they say so. The slab is Al66Ta18, with its lowest 48 atoms held, in a cell of 1.40 nm² by 27.5 Å, with a dipole correction. Its k-mesh is 2×2 shifted for structures and 3×3 for energies, which are extrapolated from a Gaussian smearing of 0.2 eV. Each energy had a search for lower electronic states. rev-vdW-DF2's also tested for a magnet, and the other methods have spin only where it found one. Wavenumbers are with the slab held still, so by the reduced mass the stretch of a bond to one of its atoms is too low, by up to about half where that atom is much the lighter. Reactants and products are each at their lowest found, and apart, from runs that aren't among those timed here. For a metal complex that any cycle doses, a whole silane, H2, O2, O3 and N2O, that is only among the forms in which it lands from the gas. Atoms count as bonded within 1.22 times the sum of their covalent radii plus 0.1 Å, and hollows of different stacking aren't told apart.", "search": "The learned potential PET-MAD began 18 scans and 40 guesses with the bonds half made, and refined the lowest, which it also tried at 24 other places. Another learned potential climbed from 32 copies of the lowest tops. DFT tried 1 of the lowest paths, and a lower one may exist. Moves between sites and conformers are taken to be faster than the step. One calculator jumped between all these structures, which is the likely cause of any warning on its trajectory's energy.", "known_errors": ["Against 15 barriers of small molecules on Ru, Rh, Ir and NiAl, derived from measurements (three are those of functionals that match molecular beams, one of them RPBE), the mean absolute error was 0.41 eV (46% of the mean size) in rev-vdW-DF2, 0.50 (55%) in r²SCAN+rVV10, 0.35 (39%) in optB88-vdW and 0.16 (18%) in RPBE. On average rev-vdW-DF2 put the 7 from the gas 0.56 eV (77%) too low, the 5 splittings on the surface 0.29 eV (31%) too low and the 3 recombinations 0.28 eV (22%) too high. In rev-vdW-DF2, 29 differences between them of over 0.2 eV (0.87 on average) were 58% off, and 86% had the right sign. So rev-vdW-DF2 missed our pass mark (0.2 eV and 25%, with differences under 50% off and 85% right in sign). RPBE met it. Trends between faces are barely tested. No measured case had a halogen, a precursor or a large ligand, or was on Mo or a silicide.", "In all 26 whole reactions that were checked against tabulated enthalpies (of metal halides, carbonyls and RuO₄), all four methods put the way from the gaseous precursor to the film too far uphill, by a mean 1.6 to 1.9 eV a molecule (47% to 57% of the mean size). Their spread doesn't show this error, and how it's shared among the steps is unknown.", "A random 162 steps were searched again on PET-MAD alone, about three times as hard and from another seed. In rev-vdW-DF2 its top was over 0.1 eV lower (about 14% of a typical barrier) in 24, and that much higher in 11. Only 10 of the lower ones were converged saddles that lead to the products, and those were at most 0.5 eV lower.", "As a test of the program alone, VASP made r²SCAN+rVV10 single points on the same structures for 1099 steps of smaller fragments without spin. Its barriers differed from our DFT code's by a mean 0.004 eV (0.6% of their mean size), and by at most 0.03."], "outcome": "The top is a saddle that was converged on DFT's forces, with a negative curvature along its mode. DFT relaxations from its two sides gave the structures before and after it. Those could stop at 0.05 eV/Å, so either may be a shelf and no true minimum.", "top_above_the_reactants_eV": {"rev-vdW-DF2": 0.49, "r²SCAN+rVV10": 0.53, "optB88-vdW": 0.51, "RPBE": 0.58, "range": "0.09 eV, 17% of their mean size (0.04 eV without RPBE)"}, "reaction_energy_eV": {"rev-vdW-DF2": -1.25, "r²SCAN+rVV10": -1.13, "optB88-vdW": -1.17, "RPBE": -1.17, "range": "0.12 eV, 10% of their mean size (0.12 eV without RPBE)", "signs": "agree"}, "rates": {"about": "By transition-state theory, at kT/h over the highest in free energy of the top and the two sides, with no tunnelling, diffusion or count of equivalent paths. Where two fragments meet, a constant is per site, and is to be multiplied by both coverages. The adsorbate's atoms vibrate harmonically on a rigid slab, with imaginary modes and those under 50 cm⁻¹ raised to that, which understates the entropy of what is loosely bound.", "°C": [200, 300, 400], "forward": {"rev-vdW-DF2_zero_point_change_to_the_top_eV": -0.05, "rev-vdW-DF2_prefactor_over_the_top_at_300_°C_per_s": "1.6e+12", "log10_rate_constant_per_s": {"rev-vdW-DF2": [7.5, 8.3, 8.9], "r²SCAN+rVV10": [7.1, 8.0, 8.6], "optB88-vdW": [7.3, 8.2, 8.8], "RPBE": [6.6, 7.6, 8.3], "range": [0.9, 0.7, 0.6], "range_without_RPBE": [0.4, 0.3, 0.3]}}, "backward": {"rev-vdW-DF2_zero_point_change_to_the_top_eV": -0.02, "rev-vdW-DF2_prefactor_over_the_top_at_300_°C_per_s": "1.4e+12", "log10_rate_constant_per_s": {"rev-vdW-DF2": [-6.1, -2.9, -0.7], "r²SCAN+rVV10": [-5.3, -2.3, -0.1], "optB88-vdW": [-5.5, -2.4, -0.2], "RPBE": [-6.3, -3.0, -0.8], "range": [1.0, 0.7, 0.7], "range_without_RPBE": [0.8, 0.6, 0.6]}}}, "in_rev-vdW-DF2": {"apart": {"TaI5*": "Ta to 3 Al and 1 Ta; I to 2 Al (×2); I to 1 Al (×2)", "AlH3*": "Al to 2 Al and 1 Ta; H to 1 Al (×2)", "AlH3I*": "Al to 4 Al and 1 Ta; H to 1 Al (×3); I to 1 Al", "TaI4*": "Ta to 4 Al and 1 Ta; I to 2 Al (×2); I to 1 Al (×2)"}, "along_the_path": {"before": {"eV_against_the_top_on_the_structures_mesh": -0.5, "parting_Ta1–I3_Å": 2.98, "forming_I3–Al7_Å": 3.85, "bonded": "Ta to 3 Al and 1 Ta; I to 1 Al (×2); I to 2 Al (×2); Al to 2 Al and 1 Ta; H to 1 Al (×2)"}, "top": {"eV_against_the_top_on_the_structures_mesh": 0.0, "parting_Ta1–I3_Å": 3.45, "forming_I3–Al7_Å": 3.12, "bonded": "Ta to 3 Al and 1 Ta; I to 1 Al (×4); Al to 4 Al and 1 Ta; H to 1 Al (×3)"}, "after": {"eV_against_the_top_on_the_structures_mesh": -1.26, "parting_Ta1–I3_Å": 4.73, "forming_I3–Al7_Å": 2.63, "bonded": "Ta to 5 Al and 1 Ta; I to 1 Al (×3); I to 2 Al; Al to 4 Al and 1 Ta; H to 1 Al (×3)"}}, "at_the_top": {"bonds_to_the_slab_Å": {"Ta1–Al(s)": [2.83, 2.87, 3.18], "Ta1–Ta(s)": [3.49], "I2–Al(s)": [2.69], "I3–Al(s)": [2.72], "I4–Al(s)": [2.68], "I5–Al(s)": [2.66], "Al7–Al(s)": [2.67, 2.73, 2.8, 3.03], "Al7–Ta(s)": [2.71], "H8–Al(s)": [1.83], "H9–Al(s)": [1.8], "H10–Al(s)": [1.92]}, "own_bonds_Å": {"Ta1–I2": 2.91, "Ta1–I3": 3.45, "Ta1–I4": 2.93, "Ta1–I5": 2.95, "Ta1–I6": 2.85, "I3–Al7": 3.12, "Al7–H8": 1.79, "Al7–H9": 1.77, "Al7–H10": 1.76}, "bader_charge_e": -2.65, "bader_charges_e": {"Ta1": 0.88, "I2": -0.57, "I3": -0.62, "I4": -0.57, "I5": -0.58, "I6": -0.43, "Al7": 1.68}, "work_function_eV": {"clean": 4.01, "with_it": 4.94}, "d_band_centre_of_the_bonded_atoms_when_clean_eV": 0.47, "moment_of_the_cell_μB": 1.21, "largest_move_of_a_slab_atom_Å": 0.15, "wavenumbers_cm-1": "59i 15 24 30 37 42 61 64 69 71 88 107 108 119 122 125 133 141 190 220 258 501 597 645 699 870 1123 1200 1226 1238", "structure_Å": "Ta1 0.00 0.00 1.88; I2 -2.04 -1.88 2.76; I3 2.30 2.46 2.63; I4 2.18 -1.83 2.60; I5 -2.05 1.96 2.70; I6 0.26 0.17 4.72; Al7 4.39 4.38 1.34; H8 3.15 5.59 1.79; H9 5.53 5.67 1.75; H10 5.41 3.03 1.82; Ta(s) 1.50 -0.02 -1.26; Al(s) -1.25 -0.02 -1.05; Al(s) 0.15 2.13 0.02; Al(s) 0.17 -2.17 0.02; Al(s) -2.57 -2.19 0.14; Al(s) 2.89 2.13 -0.01; Al(s) 2.95 -2.19 0.06; Al(s) -2.58 2.14 0.09; Ta(s) 4.24 4.25 -1.36; Al(s) 5.60 2.18 0.11; Al(s) 2.88 6.31 0.12; Al(s) 5.68 6.37 0.09"}}, "notes": ["Past the top further bonds part, to give AlH3I* + TaI3* + I*, so the path doesn't end at the equation's products, and any backward rate follows only from detailed balance."], "run_times": ["a search for a fragment's poses with the learned potential PET-MAD (90 atoms): 703 s on 16 vCPUs (Intel Xeon).", "a search for a step's saddles with the learned potential PET-MAD (94 atoms): 1,443 s on 16 vCPUs (Intel Xeon).", "rev-vdW-DF2 search for a saddle and its ends in our DFT code, with the learned potential PET-MAD choosing the steps (94 atoms): 1,855 s on 16 vCPUs (Intel Xeon).", "rev-vdW-DF2 relaxation of a slab in our DFT code (84 atoms): 35 s on 16 vCPUs (AMD EPYC).", "rev-vdW-DF2 single point on a slab in our DFT code, with a search for lower electronic states, 3 runs (84 to 94 atoms): 17 to 281 s each on 16 vCPUs (AMD EPYC).", "r²SCAN+rVV10 single point on a slab in our DFT code, with a search for lower electronic states, 2 runs (84 to 94 atoms): 101 to 363 s each on 16 vCPUs (AMD EPYC).", "optB88-vdW single point on a slab in our DFT code, with a search for lower electronic states, 2 runs (84 to 94 atoms): 38 to 178 s each on 16 vCPUs (AMD EPYC).", "RPBE single point on a slab in our DFT code, with a search for lower electronic states, 2 runs (84 to 94 atoms): 43 to 515 s each on 16 vCPUs (AMD EPYC, Intel Xeon).", "searches for saddles and their ends with a learned potential, and not DFT (94 atoms): 28 s on one shared H100.", "rev-vdW-DF2 force constants of an adsorbate by finite differences in our DFT code, 2 runs (94 atoms): 661 to 1,674 s each on 16 vCPUs (AMD EPYC, Intel Xeon)."]}